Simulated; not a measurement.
{"formula": "C3H10CdCl2O2S", "space_group": "Pna2_1", "property": "refractive index and optical absorption", "method": {"name": "r²SCAN+rVV10 by independent particles, moved to HSE06's gap, without excitons, local fields, phonons or spin–orbit coupling", "program": "dft", "known_error": "In our tests on 54 crystals with direct gaps over 1.2 eV, it missed the refractive index measured below the gap by 3% on average, while Abbe numbers were about a quarter too high, and absorption near the edge was often only half the measured."}, "notes": ["Local fields would lower the index and the absorption most for light polarised perpendicular to its chains.", "The remaining notes are on the crystal's structure and ground state.", "The gap in r²SCAN+rVV10 is typically 20 to 30% too narrow, by our tests."], "structure": {"cell": {"a": 8.272, "b": 14.225, "c": 7.464}, "sites": [["Cd", "4a", -0.0015, 0.0002, 0.0023], ["H", "4a", 0.0231, 0.5169, 0.3178], ["H", "4a", 0.0705, 0.7657, 0.4943], ["H", "4a", 0.0067, 0.69, 0.3143], ["H", "4a", 0.0945, 0.4899, 0.018], ["H", "4a", 0.092, 0.446, 0.5013], ["H", "4a", 0.1044, 0.3064, 1.0205], ["H", "4a", 0.0571, 0.2295, 0.528], ["H", "4a", 0.2002, 0.1133, 0.7113], ["H", "4a", 0.2115, 0.2039, 0.3704], ["H", "4a", 0.2363, 0.7528, 0.0818], ["C", "4a", 0.0151, 0.6989, 0.4592], ["C", "4a", 0.0274, 0.5096, 0.4628], ["C", "4a", 0.1817, 0.205, 0.5124], ["O", "4a", 0.1999, 0.1111, 0.5794], ["O", "4a", 0.2046, 0.1114, 0.9452], ["S", "4a", 0.1364, 0.6074, 0.5517], ["Cl", "4a", 0.1324, 0.8968, 0.7527], ["Cl", "4a", 0.1678, 0.9193, 0.2541]], "relaxed_in": "r²SCAN+rVV10", "starting_structure": "a measured one from the Crystallography Open Database"}, "values": {"refractive_index_at_long_wavelengths": 1.65, "electronic_permittivity": 2.73, "refractive_index_at_589_nm": 1.67, "refractive_index_at_589_nm_by_polarisation": {"along a": 1.68, "along b": 1.67, "along c": 1.67}, "birefringence_at_long_wavelengths": 0.006, "birefringence_at_589_nm": 0.006, "abbe_number": 48, "onset_of_direct_absorption_at_1_per_μm_eV": 5.99, "onset_above_band_gap_eV": 0.31, "onset_of_direct_absorption_at_10_per_μm_eV": 6.78, "direct_absorption_at_589_nm_per_μm": 0, "efficiency_of_an_ideal_solar_cell_0.5_μm_thick_by_direct_absorption_percent": 0.0}, "ground_state": {"method": "r²SCAN+rVV10", "program": "dft", "energy_above_hull_meV_per_atom": 116, "magnetic_order": "none"}, "notes_on_the_results": {"notes": ["Every transition is moved up by 0.98 eV, which makes the least direct gap 5.68 eV, as in HSE06. That is also its band gap.", "The transition across r²SCAN+rVV10's least direct gap, at Γ, is weak: its Kane energy 2|p|²/m is 0.03 eV, as a mean over polarisations (0.04 along a, 0.06 along b and 0.00 along c). That is summed over the 2 transitions within about 0.03 eV of the lowest. The first transition at that point whose mean Kane energy is 1 eV or more lies 0.94 eV higher.", "Direct absorption that is under 1 per μm, but can still matter in a thick piece, begins at the least direct gap of 5.68 eV.", "Some polarisation reaches 1 per μm at 5.96 eV, and at 6.07 eV all of them do, a spread of 0.12 eV. By axis, it is first reached at 6.07 eV along a, 6.04 eV along b and 5.96 eV along c.", "Up to 13 eV, the mean ε₂, smoothed by 0.1 eV, has peaks of 2.2 at 7.3 eV, 2.7 at 9.1 eV, 3.3 at 11.7 eV and 3.6 at 12.8 eV.", "The onsets share the error of HSE06's gap. In our tests on crystals other than halides to which it gave 4 to 6 eV, HSE06 missed 14 measured band gaps by 0.4 eV on average, nearly always too narrow, and 28 edges of absorption by as much, either way."]}, "run_times": {"this_property": ["HSE06 single point with band energies (76 atoms, 8 k-points, bands at 4 k-points): 53 s on 32 vCPUs (AMD EPYC).", "r²SCAN+rVV10 single point with independent-particle optics (76 atoms, 24 k-points, 12-point k-mesh for the optics, 348 bands, k·p interpolation between the k-points): 91 s on 16 vCPUs (AMD EPYC).", "r²SCAN+rVV10 single point with independent-particle optics (76 atoms, 24 k-points, 1 k-point for the optics, 131 empty bands): 53 s on 16 vCPUs (AMD EPYC).", "Together these used 67 vCPU-minutes."]}}